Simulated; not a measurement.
{"formula": "BiRhS", "space_group": "P2_13", "property": "point defect", "of": {"defect": "S vacancy"}, "method": {"name": "HSE06 supercell at one k-point, with the atoms held where r²SCAN left them after a search in PBEsol, and corrected for its size", "program": "VASP 6.6.1, with our DFT code for the band gap and the permittivities, and pydefect 0.10.1 for the correction", "known_error": "Seven anion vacancies' levels were 0.5 eV from measured ones on average."}, "notes": ["The remaining notes are on the crystal's structure and ground state.", "Without spin–orbit coupling, the gap in r²SCAN of a compound of Pb, Bi or Po can be far wider than the real one, as it is in PbTe and Bi₂Te₃.", "With spin–orbit coupling a gap in r²SCAN is usually too narrow, so it needn't be nearer the real one than the gap without."], "values": {"host_band_gap_eV": 0.94, "stable_charges": [0], "transition_levels": []}, "structure": {"cell": {"a": 6.183}, "sites": [["Bi", "4a", 0.3723, 0.3723, 0.3723], ["Rh", "4a", 0.0205, 0.0205, 0.0205], ["S", "4a", 0.6185, 0.6185, 0.6185]], "relaxed_in": "r²SCAN", "starting_structure": "a calculated one from the Materials Project"}, "ground_state": {"method": "r²SCAN", "program": "our DFT code", "energy_above_hull_meV_per_atom": 0, "magnetic_order": "none"}, "notes_on_the_results": {"notes": ["Charges from +2 to −2 were calculated, in a supercell of 48 atoms whose images lie 10.7 Å apart. There, at one mean-value k-point, away from Γ, VASP relaxed 13 defect structures with PBEsol, and then, with r²SCAN, the best at each charge that the defect held. A relaxation stops, often at its first step in the second functional, once it is predicted to gain under 4 meV more in the first or 8 meV in the second, and that gain is counted. One that runs out of steps may have up to 50 meV left. The size correction (after Kumagai and Oba) uses a static permittivity of 32.", "VASP then ran HSE06 on one of the defect's structures and on the perfect cell, with the atoms held. Those are the states that were stable in r²SCAN or might become so, and the hybrid hasn't tested any other charge. The valence-band top is the perfect cell's highest level, moved by r²SCAN's step from its k-point to the true top, and the gap of 0.9 eV is HSE06's by our DFT code. These values leave out spin–orbit coupling, which narrows the ground state's gap by 0.14 eV.", "The defect is neutral at every Fermi level, with no level found in the gap. No positive state was found to be stable in the gap. No negative state was found to be stable in the gap.", "Counting from the valence-band top, the study from r²SCAN's energies, in the same gap, has no level in the gap.", "At a charge of 0, its 3 nearest Rh (at first 2.47 Å away) move about 0.05 Å outwards, and its nearest Bi (at first 2.64 Å away) moves about 0.55 Å inwards."]}, "run_times": {"this_property": ["Our DFT code, HSE06 single point with band energies (12 atoms, 54 k-points, bands at 4 k-points): 71 s on 16 vCPUs (AMD EPYC).", "Our DFT code, HSE06 single point (12 atoms, 54 k-points): 29 s on 16 vCPUs (AMD EPYC).", "Our DFT code, r²SCAN single point with band energies (12 atoms, 5×5×5 k-mesh, bands at 4 k-points): 12 s on 4 vCPUs (AMD EPYC).", "Our DFT code, r²SCAN DFPT Γ-point phonons, permittivity and Born charges with their ground state (12 atoms, 5×5×5 k-mesh, further k-points of its own for the field's response): 50 s on 16 vCPUs (AMD EPYC).", "pydefect, finite-size charge corrections, 10 runs: 1 to 3 s each on 4 vCPUs (AMD EPYC), summing to 20 s.", "Its runs, timed or not, include those on the perfect crystal, and the semilocal search for the defect's structures."]}}